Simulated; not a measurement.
{"formula": "MnBPO", "space_group": "Pmc2_1", "property": "electronic permittivity and Born charges", "method": {"name": "HSE06 perturbation theory, with the ions held, on the structure from r²SCAN, in its magnetic order", "program": "dft", "known_error": "In our tests of HSE06 on 15 magnetic insulators, beside four in which it gave no value or didn't finish, the electronic permittivity was typically 6% from the measured one, and no crystal's mean error was much over 10%, except in two compounds of Eu, whose values were 20 and 51% too high."}, "notes": ["HSE06, or a U, can also open a gap in a crystal that is really a metal, and an insulator's response then doesn't apply to it.", "The indices and the reflectance, at normal incidence, hold well below the gap and above the vibrations, and the polarisability is by Clausius and Mossotti's relation. A single permittivity is a mean over directions, and the single index and the reflectance follow from the mean electronic permittivity. The principal indices are listed lowest first, and the birefringence is their spread.", "Tensors have x along a and y in the plane of a and b, and a Born tensor is that of the atom at its site's listed position, with a row for each direction of the field.", "The structure's stability wasn't tested in HSE06.", "The remaining notes are on the crystal's structure and ground state.", "r²SCAN can give a metal moments that are too large, or that the real one lacks, and can choose the wrong order."], "caution": "Some of these results are doubtful; see the notes after them.", "values": {"electronic_permittivity": 8.01, "refractive_index": 2.83, "principal_refractive_indices": [2.789, 2.847, 2.852], "birefringence": 0.063, "reflectance_below_the_gap": 0.228, "electronic_polarisability_Å3_per_formula_unit": 8.34, "electronic_permittivity_tensor": [[8.14, 0, 0], [0, 7.78, 0], [0, 0, 8.1]], "born_charges_e": [{"site": "Mn", "mean": 2.13, "tensor": [[1.36, 0, 0], [0, 2.35, 0.12], [0, 0.14, 2.68]]}, {"site": "B", "mean": 2.54, "tensor": [[2.45, 0, 0], [0, 3.03, -0.17], [0, 0.22, 2.13]]}, {"site": "P", "mean": -1.92, "tensor": [[-2.26, 0, 0], [0, -1.62, 0.29], [0, 0.11, -1.88]]}, {"site": "O", "mean": -2.74, "tensor": [[-1.55, 0, 0], [0, -3.76, 1.33], [0, 0.78, -2.92]]}]}, "structure": {"cell": {"a": 3.309, "b": 6.489, "c": 4.649}, "sites": [["Mn", "2a", 0, 0.1471, 0], ["B", "2b", 0.5, 0.3999, 0.4023], ["P", "2a", 0, 0.2335, 0.5047], ["O", "2b", 0.5, 0.4098, 0.0722]], "relaxed_in": "r²SCAN", "starting_structure": "a calculated one from the Open Quantum Materials Database"}, "ground_state": {"method": "r²SCAN", "program": "dft", "energy_above_hull_meV_per_atom": 398, "magnetic_order": "antiferromagnetic"}, "notes_on_the_results": {"notes": ["The crystal has no gap in r²SCAN, and a separate run found one of 0.51 eV in HSE06.", "Where the gap without exact exchange is narrow or closed, as it is here, HSE06's electronic permittivity can be far off.", "The remaining notes are on the crystal's structure and ground state.", "The ground state's bands, in r²SCAN, touch or overlap only slightly, and that functional can close a real gap."]}, "run_times": {"this_property": ["HSE06 single point (16 atoms, 48 k-points, spin-polarised): 18 s on 16 vCPUs (AMD EPYC).", "HSE06 DFPT permittivity and Born charges with their ground state (16 atoms, 48 k-points, 256-point k-mesh for the field's response in a reduced basis, 960-point k-mesh for the sum of the electric susceptibility, 12-point k-mesh for the exact exchange in that response, spin-polarised): 86 min on 32 vCPUs (AMD EPYC).", "Together these used 46 vCPU-hours."]}}